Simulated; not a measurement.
{"formula": "MnPd4Au7", "space_group": "P-1", "property": "magnetic moments under pressure", "method": {"name": "r²SCAN, from cells of slightly less and more volume with the shape and atoms relaxed, at 0 K", "program": "dft", "known_error": "In our tests of r²SCAN on three strongly magnetic metals, the net moment's fall with pressure was within 12% of the measured one in two of them, but three times too small in YFe₂, and in 29 crystals whose d ln m/d ln V was 1 or more, another meta-GGA found no magnetic order in half, and typically differed by a factor of two in the rest."}, "notes": ["The values leave out spin–orbit coupling.", "The remaining notes are on the crystal's structure and ground state.", "r²SCAN can give a metal moments that are too large, or that the real one lacks, and can choose the wrong order."], "structure": {"cell": {"a": 4.956, "b": 5.724, "c": 7.504, "alpha": 101.15, "beta": 109.03, "gamma": 90.12}, "sites": [["Mn", "1a", 0, 0, 0], ["Pd", "2i", -0.0003, 0.6726, 0.6729], ["Pd", "2i", 0.4946, 0.0804, 0.3294], ["Au", "1c", 0, 0.5, 0], ["Au", "2i", 0.0041, 0.8358, 0.3349], ["Au", "2i", 0.4926, 0.4166, 0.6616], ["Au", "2i", 0.4979, 0.7545, 0.9977]], "relaxed_in": "r²SCAN", "starting_structure": "a calculated one from the Alexandria database"}, "values": {"log_moment_slope_with_log_volume": 0.18, "hydrostatic_bulk_modulus_GPa": 159}, "ground_state": {"method": "r²SCAN", "program": "dft", "energy_above_hull_meV_per_atom": 21, "magnetic_order": "antiferromagnetic"}, "notes_on_the_results": {"notes": ["With 2% less and more volume (steps of 0.02 in ln V), and the shape and atoms relaxed, in the same magnetic order, the pressure changes by +3.36 and −3.00 GPa, which is a bulk modulus of 159 GPa. Each 1% of volume changes a by 0.35%, b by 0.34% and c by 0.31%, and the angles too.", "The integral of the spin density's size, which is 0.42 μB per atom, changes by −0.38% when squeezed and by +0.36% when stretched, so d ln m/d ln V is 0.18."]}, "run_times": {"this_property": ["r²SCAN relaxation in a fixed cell, 11 runs (24 atoms, 240 k-points, spin-polarised): from 97 s (1 step) to 6.9 min (3 steps) on 16 vCPUs, summing to 34 min."]}}